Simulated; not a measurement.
{"formula": "CrF3", "space_group": "P4/mbm", "property": "magnetic ground state among collinear orders", "method": {"name": "r²SCAN+U (U = 1 eV on Cr)", "program": "dft", "known_error": "On oxides and halides with a U in our tests, it told rightly whether a magnet has a net moment or is an antiferromagnet in 158 of 184, missed measured ordered moments by 0.3 μB on average, and gave an order to 10 of 11 that really have none. Its competing phases and elements may have used any of our builds. Put on one zero, their energies agreed within 0.13 meV per atom in nine of ten, but about one magnetic run in fifty ended in another state."}, "notes": ["The moments are spins alone, and a site's is that within a sphere whose radius is about 0.4 of its atom's shortest bond.", "In our tests on five chlorides and bromides, the gap in r²SCAN with a U was up to 1.5 eV too narrow. We have tested no fluoride, whose gap may be several eV too narrow."], "caution": "Some of these results are doubtful; see the notes after them.", "values": {"magnetic_order": "antiferromagnetic", "kind_of_order_is_decided_in_this_method": true, "net_moment_μB_per_formula_unit": 0.0, "site_moments_μB": {"Cr": [2.39, -2.39]}, "list_of_orders": [{"order": "the ground state's order (spins opposed in all of the Cr–Cr pairs at 3.70 Å, all at 3.81 Å and none at 5.24 Å)", "energy_meV_per_magnetic_atom": -36}, {"order": "spins opposed in half of the Cr–Cr pairs at 3.70 Å, all at 3.81 Å and all at 5.24 Å", "energy_meV_per_magnetic_atom": -28}, {"order": "spins opposed in half of the Cr–Cr pairs at 3.70 Å, all at 3.81 Å and half at 5.24 Å", "energy_meV_per_magnetic_atom": -28}, {"order": "spins opposed in none of the Cr–Cr pairs at 3.70 Å, all at 3.81 Å and none at 5.24 Å", "energy_meV_per_magnetic_atom": -20}, {"order": "parallel spins", "energy_meV_per_magnetic_atom": 0}]}, "structure": {"cell": {"a": 5.25, "c": 3.806}, "sites": [["Cr", "2a", 0, 0, 0], ["F", "2b", 0, 0, 0.5], ["F", "4g", 0.1914, 0.6914, 0]], "relaxed_in": "r²SCAN+U (U = 1 eV on Cr)", "starting_structure": "a guess, made by putting other elements into another crystal's structure, and relaxing or resizing it with learned potentials"}, "ground_state": {"method": "r²SCAN+U", "program": "dft", "energy_above_hull_meV_per_atom": 22}, "notes_on_the_results": {"notes": ["By their coarse meshes of k-points, the list's energies can be several meV off.", "The crystal lies 22 meV per atom above another structure of this formula, a measured one (COD 2102652) in space group R-3c.", "Spins are opposed in all of the Cr–Cr pairs at 3.71 Å and in all at 3.81 Å. The pairs that F bridges at over 140° are Cr–F–Cr at 3.71 Å (154°) and 3.81 Å (180°), all opposed.", "This is the lowest state found from nine collinear starts. The list's distances and energies, per Cr, are from rougher runs with fewer k-points, on the structure relaxed from parallel spins. With the two compared states relaxed and with the full k-points, this state lies 37 meV per Cr below parallel spins. The list leaves out further states, from −16.3 up."]}}